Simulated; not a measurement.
{"reaction": "As(OMe)3 → AsH(OMe)2 + HCHO", "what": "β-Hydride elimination from OMe in trimethoxyarsine, in the gas", "ligands": {"OMe": "methoxo"}, "about": "Each species is calculated as one uncharged molecule in vacuum, in its lowest form found, whatever its form in a real solid, liquid or vapour. Molecules are chosen to fill series, and some have never been made.", "series": ["β-Hydride elimination from OMe in M(OMe)3, in the gas", "β-Hydride elimination from X in AsX3, in the gas"], "method": {"program": "The DFT code, in Gaussian basis sets, with all electrons and scalar relativity (X2C).", "structures": "Shapes, conformers and spins were searched with the learned potential OrbMol-v2. The lowest few of each spin were then relaxed in PBE0-D3(BJ), which also gave the harmonic vibrations. That used x2c-TZVPPall on C and H, and the energies' basis on other atoms.", "energies": "Single points on those structures, each with a search for lower electronic states, in x2c-TZVPPall (quadruple zeta from K on) with added diffuse functions, and with no counterpoise correction. Open shells are unrestricted, and so is a singlet where that lowers it. Each species has the spin that is lowest in ωB97M-V, which is the main method. ωB97M(2) is a double hybrid.", "CCSD(T)": "On restricted Hartree–Fock orbitals, in x2c-TZVPPall, plus MP2's change on going to x2c-QZVPPall with added diffuse functions. Hf to Hg instead have cc-pwCVTZ-PP and cc-pwCVQZ-PP, with core potentials. The valence is correlated, with any shells just under it, and the rest is frozen. It isn't extrapolated to a complete basis.", "thermal_terms": "An ideal gas at 1 bar, of rigid rotors with PBE0-D3(BJ)'s unscaled harmonic vibrations. The entropy of modes under about 100 cm⁻¹ is damped by Grimme's formula. Only one conformer counts, so entropies and free energies of floppy molecules are rough. All the methods share these terms, and the spin–orbit shift.", "charges_and_bond_orders": "Intrinsic charges and spin populations come from the DFT code's own form of intrinsic atomic orbitals, and bond orders are Wiberg–Mayer indices in similar orbitals.", "spin_orbit_coupling": "Only degenerate radicals' first-order lowering is counted, from their PBE0 orbitals, or for a free atom from the DFT code's built-in PBE atom."}, "check_against_measurements": "This kind of step is unchecked, as the check had no such case. On 16 measured enthalpies of reductive elimination (of H2, CH4, SiH4 or a halogen, mostly from groups 13 and 14), ωB97M-V is off by a mean of 11 kJ/mol (3.7%), and passes the marks that were set beforehand.", "check_of_the_search": "Of 139 random reactions that were searched again, with 2.5 times the effort and other random starts, 0 of 263 species and 2 of 32 saddles came out over 4 kJ/mol lower. The largest fall in a barrier was 41 kJ/mol (13%). The reaction enthalpies moved by a mean of 0.1 kJ/mol (0.04%). That leaves out 1 whose repeat hadn't ended.", "products_less_reactants": {"enthalpy_at_298_K_kJ_per_mol": {"ωB97M-V": 129.8, "PBE0-D3(BJ)": 134.6, "r²SCAN-D4": 136.4, "ωB97M(2)": 130.2, "CCSD(T)": 125.1}, "agreement": "The 5 values agree on its sign. They span 11 kJ/mol, or 9% of ωB97M-V's.", "its_parts_kJ_per_mol": {"ωB97M-V electronic energy": 147.5, "spin–orbit shift": 0.0, "PBE0-D3(BJ) zero-point energy": -19.2, "heating to 298 K": 1.5}, "PBE0-D3(BJ)_entropy_at_298_K_J_per_mol_K": 155, "ωB97M-V_Gibbs_energy_at_1_bar_kJ_per_mol": {"298 K": 84, "500 K": 51, "700 K": 18}, "D3(BJ)_dispersion's_part_of_PBE0's_value_kJ_per_mol": 7.5}, "barrier": {"path": "One step, in the reactant's spin, in which a hydrogen moves from the ligand's β carbon to the centre, through a four-membered ring. No other mechanism was searched, and one may be faster.", "search": "It's the lowest found in 32 tries with the learned potential OrbMol-v2, refined in PBE0-D3(BJ). It was followed downhill to both sides in PBE0-D3(BJ) too.", "check_against_measurements": "This reaction counts as unchecked, as the check had too few cases like it. A check on 9 measured activation energies (of β-hydride elimination from alkyls of B, Al and Ga, and of the decay of SiH4, Si2H6 and GeH4) missed its marks, as only 5 gave a saddle in PBE0. With ωB97M-V added for such saddles, 9 of the same cases give one, and ωB97M-V is off by a mean of 10 kJ/mol (6.3%), and most on Si2H6, whose saddle lies under its products. Its changes between like molecules are 83% off, and too few are clear for a verdict.", "from_the_separate_reactants_to_the_saddle_without_tunnelling": {"enthalpy_at_298_K_kJ_per_mol": {"ωB97M-V": 223.1, "PBE0-D3(BJ)": 206.9, "r²SCAN-D4": 196.5, "ωB97M(2)": 225.8, "CCSD(T)": 226.3}, "agreement": "The 5 values agree on its sign. They span 30 kJ/mol, or 13% of ωB97M-V's.", "its_parts_kJ_per_mol": {"ωB97M-V electronic energy": 238.3, "spin–orbit shift": 0.0, "PBE0-D3(BJ) zero-point energy": -13.1, "heating to 298 K": -2.1}, "PBE0-D3(BJ)_entropy_at_298_K_J_per_mol_K": -16, "ωB97M-V_Gibbs_energy_at_1_bar_kJ_per_mol": {"298 K": 228, "500 K": 230, "700 K": 231}, "D3(BJ)_dispersion's_part_of_PBE0's_value_kJ_per_mol": -0.9}, "saddle_in_PBE0-D3(BJ)": {"imaginary_wavenumber_cm⁻¹": 334, "breaking": [{"bond": "C–H", "length_Å": 1.295, "order": 0.54}, {"bond": "As–O", "length_Å": 2.219, "order": 0.3}], "forming": [{"bond": "As–H", "length_Å": 1.817, "order": 0.32}], "moving_hydrogen's_intrinsic_charge_e": 0.02, "centre's_intrinsic_charge_e": 1.22, "atoms_Å": "As 0.000 0.000 0.000; C -1.063 2.603 -0.617; O -0.138 1.778 0.059; H -2.088 2.383 -0.313; H -0.994 2.472 -1.700; H -0.826 3.638 -0.369; C 1.077 -1.508 -1.607; O 0.440 -2.083 -0.626; H 2.164 -1.675 -1.692; H 0.587 -1.466 -2.597; H 1.133 -0.231 -1.402; C -2.209 -1.349 -1.073; O -1.532 -0.122 -0.843; H -2.150 -2.017 -0.214; H -3.250 -1.086 -1.265; H -1.796 -1.868 -1.937"}}, "rates": {"method": "Transition-state theory for this one path, with no tunnelling or recrossing. It's capped where the step or its reverse would outrun the collisions of hard spheres 5 Å across. It's the forward rate alone, in the high-pressure limit, so a small molecule at a reactor's pressure can be far slower, and a surface far faster. The rates aren't checked against measurements, and an error of 10 kJ/mol changes one 8-fold at 300 °C. The methods share their entropies, whose error can be tenfold too, and isn't in the spread.", "200 °C": {"log10_of_the_rate_per_s": {"ωB97M-V": -12.3, "PBE0-D3(BJ)": -10.6, "r²SCAN-D4": -9.4, "ωB97M(2)": -12.6, "CCSD(T)": -12.7}, "spread_across_methods_in_powers_of_ten": 3.3, "in_ωB97M-V": {"set_by": "the saddle", "ΔH_kJ_per_mol": 222, "log10_of_the_prefactor_of_exp(−ΔH/RT)_per_s": 12.2}}, "300 °C": {"log10_of_the_rate_per_s": {"ωB97M-V": -7.9, "PBE0-D3(BJ)": -6.4, "r²SCAN-D4": -5.5, "ωB97M(2)": -8.2, "CCSD(T)": -8.2}, "spread_across_methods_in_powers_of_ten": 2.7, "in_ωB97M-V": {"set_by": "the saddle", "ΔH_kJ_per_mol": 222, "log10_of_the_prefactor_of_exp(−ΔH/RT)_per_s": 12.3}}, "400 °C": {"log10_of_the_rate_per_s": {"ωB97M-V": -4.8, "PBE0-D3(BJ)": -3.5, "r²SCAN-D4": -2.7, "ωB97M(2)": -5.0, "CCSD(T)": -5.0}, "spread_across_methods_in_powers_of_ten": 2.3, "in_ωB97M-V": {"set_by": "the saddle", "ΔH_kJ_per_mol": 222, "log10_of_the_prefactor_of_exp(−ΔH/RT)_per_s": 12.4}}}, "species": [{"species": "As(OMe)3", "name": "trimethoxyarsine", "formula": "C3H9AsO3", "spin": "singlet", "starts_relaxed": {"by the learned potential": 32, "by DFT, until clearly higher": 3}, "in_PBE0-D3(BJ)": {"bonds_to_the_centre": [{"ligand": "OMe", "count": 1, "distances_Å": {"As–O": 1.771}, "bond_order": 0.81, "relaxed_force_constant_N_per_m": 361, "ligand's_intrinsic_charge_e": -0.42}, {"ligand": "OMe", "count": 1, "distances_Å": {"As–O": 1.79}, "bond_order": 0.78, "relaxed_force_constant_N_per_m": 328, "ligand's_intrinsic_charge_e": -0.43}, {"ligand": "OMe", "count": 1, "distances_Å": {"As–O": 1.757}, "bond_order": 0.86, "relaxed_force_constant_N_per_m": 369, "ligand's_intrinsic_charge_e": -0.4}], "angles_degrees": {"O–As–O": [94, 96, 101]}, "centre's_charge_e": {"intrinsic": 1.25, "Bader": 1.81}, "dipole_moment_D": 1.46, "highest_filled_level_eV": -7.52, "orbital_gap_eV": 7.32, "zero_point_energy_kJ_per_mol": 331.8, "entropy_at_298_K_J_per_mol_K": 431, "strongest_harmonic_infrared_bands_[cm⁻¹,km/mol]": [[603, 129], [624, 110], [1074, 237], [1089, 273], [3007, 138]], "atoms_Å": "As 0.000 0.000 0.000; C -2.627 -0.597 -0.396; O -1.707 0.448 -0.148; H -3.627 -0.195 -0.232; H -2.484 -1.445 0.284; H -2.549 -0.955 -1.425; C 1.376 -1.073 -2.099; O 0.147 -0.493 -1.715; H 1.810 -1.696 -1.307; H 2.108 -0.306 -2.371; H 1.194 -1.708 -2.967; C 0.159 2.559 -1.026; O 0.636 1.637 -0.057; H 0.124 2.108 -2.021; H 0.855 3.398 -1.035; H -0.838 2.916 -0.765"}}, {"species": "AsH(OMe)2", "name": "dimethoxyarsine", "formula": "C2H7AsO2", "spin": "singlet", "starts_relaxed": {"by the learned potential": 32, "by DFT, until clearly higher": 2}, "in_PBE0-D3(BJ)": {"bonds_to_the_centre": [{"ligand": "H", "count": 1, "distances_Å": {"As–H": 1.536}, "bond_order": 0.93, "relaxed_force_constant_N_per_m": 260, "ligand's_intrinsic_charge_e": -0.06}, {"ligand": "OMe", "count": 1, "distances_Å": {"As–O": 1.79}, "bond_order": 0.81, "relaxed_force_constant_N_per_m": 341, "ligand's_intrinsic_charge_e": -0.42}, {"ligand": "OMe", "count": 1, "distances_Å": {"As–O": 1.776}, "bond_order": 0.83, "relaxed_force_constant_N_per_m": 351, "ligand's_intrinsic_charge_e": -0.4}], "angles_degrees": {"H–As–O": [90, 96], "O–As–O": [101]}, "centre's_charge_e": {"intrinsic": 0.88, "Bader": 1.5}, "dipole_moment_D": 0.45, "highest_filled_level_eV": -7.54, "orbital_gap_eV": 7.23, "zero_point_energy_kJ_per_mol": 242.5, "entropy_at_298_K_J_per_mol_K": 367, "strongest_harmonic_infrared_bands_[cm⁻¹,km/mol]": [[607, 122], [1090, 207], [1110, 133], [2111, 156], [3010, 113]], "atoms_Å": "As 0.000 0.000 0.000; H 0.239 -1.287 -0.803; C -1.125 -0.210 2.465; O -0.715 -0.954 1.335; H -1.321 -0.918 3.271; H -0.352 0.492 2.799; H -2.042 0.353 2.264; C -2.395 -0.465 -1.271; O -1.452 0.514 -0.884; H -2.829 -0.969 -0.404; H -3.188 0.042 -1.823; H -1.937 -1.220 -1.920"}}, {"species": "HCHO", "name": "formaldehyde", "formula": "CH2O", "smiles": "C=O", "spin": "singlet"}], "run_times": ["search over shapes, conformers and spins, with the learned potential OrbMol-v2, 3 runs (4 to 16 atoms): 12 to 103 s each on 4 vCPUs (AMD EPYC, Intel Xeon).", "PBE0-D3(BJ) relaxations and vibrations, in the DFT code (16 atoms): 210 s on 8 vCPUs (AMD EPYC).", "single points in four functionals, with PBE0's charges and bond orders, in the DFT code, 2 runs (16 atoms): 96 to 111 s each on 8 vCPUs (AMD EPYC).", "PBE0-D3(BJ) relaxations and vibrations, in the DFT code, 2 runs (4 to 12 atoms): 8 to 125 s each on 4 vCPUs (AMD EPYC).", "single points in four functionals, with PBE0's charges and bond orders, in the DFT code, 2 runs (4 to 12 atoms): 11 to 61 s each on 4 vCPUs (AMD EPYC).", "CCSD(T) in a triple-zeta basis, and MP2 in a quadruple-zeta one, in the DFT code, 3 runs (12 to 16 atoms): 50 to 268 s each on 16 vCPUs (AMD EPYC, Intel Xeon).", "CCSD(T) in a triple-zeta basis, and MP2 in a quadruple-zeta one, in the DFT code (4 atoms): 4 s on 4 vCPUs (AMD EPYC).", "search for the saddle point, with the learned potential OrbMol-v2 (16 atoms): 665 s on 4 vCPUs (AMD EPYC).", "PBE0-D3(BJ) saddle search and vibrations, in the DFT code (16 atoms): 399 s on 8 vCPUs (AMD EPYC)."]}